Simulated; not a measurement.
{"formula": "Cs2Li3Br5", "space_group": "C2/m", "property": "refractive index and optical absorption", "method": {"name": "r²SCAN+rVV10 by independent particles, moved to HSE06's gap, without excitons, local fields, phonons or spin–orbit coupling", "program": "dft", "known_error": "In our tests on 54 crystals with direct gaps over 1.2 eV, it missed the refractive index measured below the gap by 3% on average, while Abbe numbers were about a quarter too high, and absorption near the edge was often only half the measured."}, "notes": ["The onsets rest on HSE06's gap, which is too narrow in such halides, and leave out excitons, which lower a real edge and so take back part of that error. In our tests on five, that gap lay from 1.5 eV under the measured edge of absorption to 0.3 above it.", "The remaining notes are on the crystal's structure and ground state.", "The gap of a halide in r²SCAN+rVV10 is typically 25 to 35% too narrow, by our tests."], "caution": "Some of these results are doubtful; see the notes after them.", "structure": {"cell": {"a": 15.657, "b": 4.296, "c": 9.98, "beta": 115.28}, "sites": [["Cs", "4i", 0.1875, 0, 0.7261], ["Li", "2a", 0, 0, 0], ["Li", "4i", 0.4514, 0, 0.7062], ["Br", "2d", 0, 0.5, 0.5], ["Br", "4i", 0.134, 0, 0.3028], ["Br", "4i", 0.4015, 0, 0.0607]], "relaxed_in": "r²SCAN+rVV10", "starting_structure": "a calculated one from the Materials Project"}, "values": {"refractive_index_at_long_wavelengths": 1.71, "electronic_permittivity": 2.92, "refractive_index_at_589_nm": 1.74, "refractive_index_at_589_nm_by_polarisation": {"at 4° from c": 1.73, "along b": 1.73, "nearly perpendicular to the bc plane": 1.74}, "birefringence_at_long_wavelengths": 0.011, "birefringence_at_589_nm": 0.012, "abbe_number": 39, "onset_of_direct_absorption_at_1_per_μm_eV": 5.81, "onset_above_band_gap_eV": 0.11, "onset_of_direct_absorption_at_10_per_μm_eV": 6.76, "direct_absorption_at_589_nm_per_μm": 0, "efficiency_of_an_ideal_solar_cell_0.5_μm_thick_by_direct_absorption_percent": 0.0}, "ground_state": {"method": "r²SCAN+rVV10", "program": "dft", "energy_above_hull_meV_per_atom": 7, "magnetic_order": "none"}, "notes_on_the_results": {"notes": ["Every transition is moved up by 0.57 eV, which makes the least direct gap 5.70 eV, as in HSE06. That is also its band gap.", "The transition across r²SCAN+rVV10's least direct gap, at Γ, is allowed: its Kane energy 2|p|²/m is 2.43 eV, as a mean over polarisations.", "Some polarisation reaches 1 per μm at 5.71 eV, and at 5.95 eV all of them do, a spread of 0.24 eV. The first polarisation lies at 8° from c and the last at 37° from a, 86° apart.", "Up to 13 eV, the mean ε₂, smoothed by 0.1 eV, has peaks of 4.5 at 8.1 eV and 4.2 at 9.9 eV.", "Spin–orbit coupling, which is left out, narrows the least direct gap by 0.13 eV, and may move the onsets by as much."]}, "run_times": {"this_property": ["HSE06 single point with band energies (10 atoms, 24 k-points, bands at 3 k-points): 11 s on 16 vCPUs (AMD EPYC).", "r²SCAN+rVV10 single point with independent-particle optics (10 atoms, 60 k-points, 15-point k-mesh for the optics, 85 bands, k·p interpolation between the k-points): 33 s on 4 vCPUs (AMD EPYC).", "r²SCAN+rVV10 single point with independent-particle optics (10 atoms, 60 k-points, 1 k-point for the optics, 30 empty bands): 21 s on 4 vCPUs (AMD EPYC).", "Together these used 6.5 vCPU-minutes."]}}